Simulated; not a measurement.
{"formula": "AgTaO3", "space_group": "R-3c", "property": "relaxed structure and ground state", "method": {"name": "r²SCAN+D3", "program": "dft", "in_general": "The crystal is relaxed with density functional theory in a plane-wave PAW code, using r²SCAN+D3, with spin. That is r²SCAN, a meta-GGA functional, with the D3(BJ) correction for dispersion forces. DFT starts from a learned potential's guess (PET-MAD or PET-OMat) where that lies near the starting structure, and from the starting structure too where the guess goes far. A few collinear magnetic orders are tried wherever a moment survives, and the relaxation keeps the starting symmetry unless such an order lowers it. All this is at 0 K, for perfectly ordered crystals, without zero-point energy, spin–orbit coupling or a Hubbard U. D3 adds an attraction between pairs of atoms, whose strength goes by their elements and their numbers of neighbours. It is used with Becke–Johnson damping and without its three-body term. D4 has one, but its pair terms differ too, since they depend on charges and have other fitted numbers. In the binding between layers, chains or molecules, that difference outweighed the triples in about half of 38 crystals that we compared. For some elements the pairs' strength can change abruptly with the number of neighbours, which put steps of up to 75 meV per atom in the energies of their measured crystals as we scaled the cells. Such steps turned up with Cr, Mn, Fe, Co, Ni, Ge, Mo, Tc, Ru, Pd, In, Sn, W, Re, Tl and Pb, though seldom with some of them."}, "values": {"volume_Å3_per_atom": 12.01, "density_g_per_cm3": 9.32, "formation_energy_eV_per_atom": -2.241, "band_gap_eV": 2.29, "least_direct_gap_eV": 2.38, "magnetic_order": "none"}, "structure": {"cell": {"a": 5.505, "c": 13.725}, "sites": [["Ag", "6a", 0, 0, 0.25], ["Ta", "6b", 0, 0, 0], ["O", "18e", 0.44, 0, 0.25]], "relaxed_in": "r²SCAN+D3", "starting_structure": "a measured one from the Crystallography Open Database", "before_relaxation": {"space_group": "R3c", "cell": {"a": 5.528, "c": 13.716}, "sites": [["Ag", "6a", 0, 0, 0], ["Ta", "6a", 0, 0, 0.2492], ["O", "18b", 0.0097, 0.4499, 0.4982]]}}, "measured": ["Measured at an unlisted temperature, in space group R3c: a = 5.528 Å and c = 13.716 Å (Zeitschrift für Kristallographie 177, 53, 1986; COD 8103400). The relaxed volume is 0.8% smaller. The relaxed crystal is more symmetric than the measured one: its cell's shape differs by strains of up to 0.3%, and its atoms are displaced by up to 0.06 Å."], "notes_on_the_results": {"notes": ["Relaxed AgTaO₃: space group R-3c, 10 atoms in the primitive cell, 12.01 Å³ per atom, 9.32 g/cm³", "The crystal began in space group R3c with 10 atoms in the primitive cell, and ended within 0.03 Å of this higher symmetry.", "Neighbours: Ag has 9 O (3 at 2.42 and 6 at 2.80 Å) [3 more O at 3.08 Å]. Ta has 6 O at 1.99 Å [TaO₆ octahedron]. O has 2 Ta at 1.99 Å (161° apart) and 3 Ag (1 at 2.42 and 2 at 2.80 Å). The shortest Ag–Ta distance is 3.38 Å, Ag–Ag 3.92 Å and Ta–Ta 3.92 Å.", "Formation energy: −2.241 eV per atom, from fcc Ag (space group Fm-3m), bcc Ta (space group Im-3m) and O₂ molecules.", "Magnetism: no moments survive from a start with parallel spins.", "Band gap (r²SCAN+D3): 2.29 eV, indirect, from a point near k = (0.51, 0, 0.06) to the zone-boundary point k = (0, 0.5, 1). The least direct gap is 2.38 eV, at the zone-boundary point k = (0, 0.5, 1). Here k is in the reciprocal axes of the conventional cell."]}, "run_times": {"this_calculation": ["r²SCAN+D3 single point (10 atoms, 4×4×4 k-mesh, spin-polarised): 6 s on 4 vCPUs (AMD EPYC).", "r²SCAN+D3 relaxation (10 atoms, 4×4×4 k-mesh, 10 steps): 11 s on 4 vCPUs (AMD EPYC).", "r²SCAN+D3 relaxation (10 atoms, 7×7×7 k-mesh, 2 steps): 7 s on 16 vCPUs (Intel Xeon).", "r²SCAN+D3 single point with band energies, 2 runs (10 atoms, 4×4×4 k-mesh): 5 s (bands at 18 k-points) and 8 s (bands at 62 k-points) on 4 vCPUs (AMD EPYC).", "s-dftd3, D3 dispersion energies at several volumes (10 atoms): 1 s on 4 vCPUs (AMD EPYC).", "Together these used 3.9 vCPU-minutes."]}}